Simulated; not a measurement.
{"formula": "BaAu6Sn8", "space_group": "R-3", "property": "Mössbauer parameters", "of": {"nucleus": "197Au"}, "method": {"name": "r²SCAN", "program": "dft", "known_error": "Those of linear gold(I) were 11 to 38% too small, and those of square-planar gold(III) up to 1.9 mm/s off, most of all where the measured one is near zero."}, "notes": ["Spin–orbit coupling is left out, which can move the gradients at and beside Au and Sn. In our tests it moved some heavy elements' by next to nothing, and Bi's in Bi₂Se₃ by over half.", "The line was fitted to shifts from −1.47 to +2.45 mm/s, so one outside that range may be further off."], "values": {"sites": {"Au": {"isomer_shift_mm_per_s": null, "quadrupole_splitting_mm_per_s": 1.4, "Vzz_1e21_V_per_m2": 13.0, "asymmetry": 0.29, "Vzz_axis": "at 79° to its shortest bond (to Sn)"}}}, "structure": {"cell": {"a": 7.983, "c": 21.852}, "sites": [["Ba", "3a", 0, 0, 0], ["Au", "18f", 0.001, 0.3044, 0.2452], ["Sn", "6c", 0, 0, 0.3212], ["Sn", "18f", -0.0019, 0.3575, 0.7818]], "relaxed_in": "r²SCAN", "starting_structure": "a calculated one from the Alexandria database"}, "ground_state": {"method": "r²SCAN", "program": "dft", "energy_above_hull_meV_per_atom": 132, "magnetic_order": "none"}, "notes_on_the_results": {"notes": ["The parameters are for atoms at rest. Velocities are for the γ ray of 77.3 keV. The splitting has the sign of eQVzz, for the ground level's tabulated quadrupole moment Q of +547 mb (Stone, IAEA, INDC(NDS)-0833, 2021).", "At Au the isomer shift comes out as +4.40 mm/s.", "By Löwdin's projections in the DFT code, Au's d orbitals hold 9.63 electrons, and dxy + dx²−y² − (dxz + dyz)/2 − dz² is −0.05, with z along the axis of Vzz. These counts move charge from anions to cations, so they compare only between sites with like neighbours, and to about 0.03 electron. A positive imbalance makes Vzz more positive, but uneven p orbitals, which aren't counted, often outweigh it.", "The isomer shift is against a source in Pt, from the density at the nucleus by a straight line that is fitted to the measured shifts of 12 sites. It misses those by nearly a fifth of their range, so the shift isn't given as a value."]}, "run_times": {"this_property": ["r²SCAN single point with electric field gradients (15 atoms, 448 k-points): 69 s on 4 vCPUs (Intel Xeon).", "r²SCAN single point with electric field gradients on a coarser k-mesh as a check (15 atoms, 245 k-points): 36 s on 4 vCPUs (Intel Xeon).", "r²SCAN single point (15 atoms, 245 k-points): 26 s on 16 vCPUs (Intel Xeon).", "Together these used 14 vCPU-minutes."]}}